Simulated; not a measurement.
{"formula": "RbBrO3", "space_group": "R3m", "property": "relaxed structure and formation energy", "method": {"name": "r²SCAN", "program": "dft", "known_error": "On oxides and halides in our tests, it missed measured formation enthalpies by 0.07 eV per atom and volumes by 1% on average. Its competing phases and elements may have used one too. Put on one zero, their energies agreed within 0.13 meV per atom in nine of ten, but about one magnetic run in fifty ended in another state."}, "notes": ["A learned potential took the relaxation's first steps, and DFT finished it. No distortion of lower symmetry was looked for, except any that an order of spins or orbitals brings, so the crystal may be unstable against one.", "The hull is built from a list of measured and predicted phases of these elements, in the same method. Most of those were relaxed by a learned potential and then loosely by DFT, which in a few left the potential's cell as it was.", "The formation energy is relative to bcc Rb, solid Br₂ and O₂ molecules.", "The gap in r²SCAN is typically 20 to 30% too narrow, by our tests."], "caution": "Some of these results are doubtful; see the notes after them.", "structure": {"cell": {"a": 6.204, "c": 8.099}, "sites": [["Rb", "3a", 0, 0, 0], ["Br", "3a", 0, 0, 0.4731], ["O", "9b", 0.1409, 0.8591, 0.3877]], "relaxed_in": "r²SCAN", "before_relaxation": {"source": "a calculated one from the Materials Project", "space_group": "R3m", "cell": {"a": 6.187, "c": 8.046}, "sites": [["Rb", "3a", 0, 0, 0], ["Br", "3a", 0, 0, 0.4716], ["O", "9b", 0.1419, 0.8581, 0.3851]]}}, "values": {"formation_energy_eV_per_atom": -0.679, "energy_above_hull_meV_per_atom": 134, "cohesive_energy_eV_per_atom": 2.8, "band_gap_eV": 4.4, "gap_is_direct": true, "least_direct_gap_eV": 4.4, "density_g_per_cm3": 3.94, "volume_Å3_per_atom": 18.0, "magnetic_order": "none", "dimensions_of_bonding": 3, "is_polar": true, "nearest_neighbours_Å": {"Br–O": 1.66, "Rb–O": 3.06}, "neighbours": {"Rb": "12 O (3 at 3.06, 6 at 3.15 and 3 at 3.49 Å) [RbO₁₂ cuboctahedron]", "Br": "3 O at 1.66 Å [BrO₃ trigonal pyramid]", "O": "1 Br at 1.66 Å and 4 Rb (1 at 3.06, 2 at 3.15 and 1 at 3.49 Å)"}, "shortest_distances_of_other_pairs_Å": {"Rb–Br": 3.76}, "lowest_mixture_of_other_formulas": [{"formula": "O2", "space_group": "C2/m", "share_of_atoms": 0.6, "formation_energy_eV_per_atom": -0.028, "structure_is_from": "the Materials Project"}, {"formula": "RbBr", "space_group": "Fm-3m", "share_of_atoms": 0.4, "formation_energy_eV_per_atom": -1.989, "structure_is_from": "the Materials Project"}], "energy_above_that_mixture_meV_per_atom": 134}, "measured": ["The measured enthalpy of formation is −0.761 eV per atom, at 298 K, from a table of recommended values, taken here to be of the form with space group R3m (assessed by Wagman et al., NBS Technical Note 270-8, 1981). Measured enthalpies take bromine as liquid, and the calculation as solid.", "The measured standard entropy is 32.22 J/(K·mol of atoms), at 298 K (assessed by Wagman et al., NBS Technical Note 270-8, 1981).", "A measured enthalpy of formation is usually for about 298 K, and from the elements in their standard states. It includes zero-point motion and the heat that the compound and its elements take up from 0 K, which a calculated formation energy leaves out.", "Measured: formation enthalpy -367.27 kJ/mol (298 K)."], "notes_on_the_results": {"notes": ["Learned potentials relaxed some other structures of this formula and put them higher, and DFT didn't calculate them, so one may still be lower. The nearest is in space group P2_13, and is estimated to lie about 35 meV per atom higher.", "The relaxed crystal is itself among the listed phases, one from the Materials Project, and the Materials Project or the COD lists a sample in its space group.", "No moments survive from a start with parallel spins.", "The band gap is direct, at the zone-boundary point k = (0, 0, 1.5). Here k is in the reciprocal axes of the conventional cell."]}, "run_times": {"relaxation_and_ground_state": ["r²SCAN single point, 2 runs (5 atoms): 8 s (108 k-points, spin-polarised) and 8 s (500 k-points) on 4 vCPUs (AMD EPYC).", "r²SCAN relaxation (5 atoms, 108 k-points, 5 steps): 9 s on 4 vCPUs (AMD EPYC).", "r²SCAN single point with band energies, 2 runs (5 atoms, 108 k-points): 5 s (bands at 21 k-points) and 11 s (bands at 102 k-points) on 4 vCPUs (AMD EPYC).", "Together these used 2.7 vCPU-minutes."]}}